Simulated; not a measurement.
{"formula": "CsMnSbSe3", "space_group": "Cmc2_1", "property": "Bader charges", "method": {"name": "r²SCAN+rVV10, with Bader's analysis of the density", "program": "our DFT code", "known_error": "In our tests on over 100 crystals, our DFT code's and VASP's mean charges of an element differed by 0.01 e in the median, and by about 0.3 e at most, in perchlorates, where our DFT code's match a calculation with all the electrons."}, "notes": ["A Bader charge is not an oxidation state: in a salt it's usually smaller, and in an alloy it also counts how the atoms share the space.", "Our own script averages the atoms' charges, and gives any maximum of the density on a bond between two like atoms of a non-metal or metalloid to those atoms.", "The values leave out spin–orbit coupling.", "The remaining notes are on the crystal's structure and ground state.", "Without a U, the gap in r²SCAN+rVV10 of a compound with moments on an open d shell can be several times too narrow.", "r²SCAN+rVV10 can choose the wrong magnetic order, or give one to a crystal that really has none."], "structure": {"cell": {"a": 4.169, "b": 15.728, "c": 11.202}, "sites": [["Cs", "4a", 0, 0.2379, 0], ["Mn", "4a", 0, 0.0442, 0.5007], ["Sb", "4a", 0, 0.4989, 0.2525], ["Se", "4a", 0, 0.1221, 0.6959], ["Se", "4a", 0, 0.1224, 0.3061], ["Se", "4a", 0, 0.4501, 0.4816]], "relaxed_in": "r²SCAN+rVV10", "starting_structure": "a calculated one, made by putting other elements into a structure from the Materials Project or the Crystallography Open Database and relaxing it with the learned potential PET-OMat"}, "values": {"mean_charges_e": {"Cs": 0.8, "Mn": 1.06, "Sb": 1.03, "Se": -0.96}, "mean_basin_volumes_Å3": {"Cs": 38.1, "Mn": 14.5, "Sb": 22.4, "Se": 36.2}}, "ground_state": {"method": "r²SCAN+rVV10", "program": "our DFT code", "energy_above_hull_meV_per_atom": 39, "magnetic_order": "antiferromagnetic"}, "run_times": {"this_property": ["Our DFT code, r²SCAN+rVV10 single point with Bader charges (24 atoms, 60 k-points, spin-polarised): 3.1 min on 16 vCPUs (Intel Xeon)."]}}